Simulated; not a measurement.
{"material": "amorphous Si₇₀B₁₅La₁₅ oxide", "nominal_atomic_percent": {"B": 5.26, "La": 5.26, "O": 64.91, "Si": 24.56}, "how_its_cells_were_made": "The learned potential PET-MAD-S 1.6 cooled 6 melts of about 98 atoms (starting temperature 4100 to 4400 K) at 110 to 120 K/ps, with its pressure corrected to DFT's, to 45% of their starting temperature, and then to 300 K in a few ps. VASP, in r²SCAN+rVV10 without spin, then relaxed each glass's atoms and volume at 0 K. Springs kept the hot anions from pairing. So fast a quench leaves more disorder than a real glass has, and the composition may really crystallise or unmix.", "cell": "Number 4 of 6. One cell's values scatter about the glass's.", "atoms_in_the_cell": {"B": 5, "La": 5, "O": 63, "Si": 24}, "structure": {"method": "A learned potential's quench, last relaxed in r²SCAN+rVV10 by our DFT code.", "cubic_cell_side_angstrom": 10.852, "positions_angstrom": {"B": [[1.5, 2.58, 8.32], [3.02, 9.54, 3.81], [1.58, 5.55, 9.55], [3.03, 9.66, 6.48], [9.31, 2.83, 3.4]], "La": [[5.99, 2.77, 2.97], [6.54, 9.88, 8.28], [5.03, 0.06, 0.61], [9.26, 7.15, 7.84], [7.95, 3.22, 6.61]], "O": [[9.3, 1.48, 6.91], [6.07, 3.92, 5.26], [8.77, 4.51, 8.52], [0.25, 5.5, 9.19], [2.23, 5.9, 2.54], [10.25, 5.82, 4.04], [1.45, 1.26, 3.03], [1.2, 2.45, 0.81], [8.06, 3.26, 3.65], [2.53, 5.57, 8.57], [0.22, 2.34, 8.74], [8.25, 8.33, 0.97], [3.7, 1.72, 1.63], [5.06, 0.88, 4.74], [4.94, 6.41, 9.19], [0.35, 6.14, 6.55], [4.57, 3.8, 8.88], [6.27, 0.36, 2.64], [2.84, 8.25, 6.72], [1.75, 3.31, 7.19], [6.46, 6.48, 0.45], [9.7, 1.67, 3.97], [10.38, 8.01, 2.77], [1.91, 5.53, 0.02], [10.44, 3.77, 5.7], [2.05, 10.46, 7.2], [4.19, 5.07, 4.06], [5.98, 6.67, 5.07], [8.51, 6.1, 2.14], [2.29, 6.55, 5.11], [2.54, 2.16, 9.1], [6.52, 0.9, 6.92], [9.94, 3.88, 0.08], [0.43, 8.27, 5.26], [7.8, 10.65, 0.13], [6.26, 9.29, 4.61], [8.95, 6.25, 10.37], [2.02, 10.69, 0.93], [6.91, 2.17, 0.7], [3.95, 7.01, 0.8], [7.37, 8.25, 6.73], [10.42, 9.68, 0.28], [8.54, 8.91, 9.27], [4.15, 2.01, 7.01], [4.45, 10.17, 6.89], [1.89, 4.01, 4.55], [5.44, 8.78, 10.27], [8.27, 7.68, 4.26], [1.52, 7.97, 0.83], [8.68, 5.6, 6.12], [1.76, 9.46, 9.61], [9.55, 1.53, 1.0], [0.55, 8.24, 7.69], [10.72, 10.31, 3.98], [8.65, 1.55, 9.39], [4.47, 5.4, 6.79], [2.95, 10.0, 5.05], [1.0, 1.59, 5.44], [10.23, 3.47, 2.58], [4.18, 9.78, 3.05], [10.57, 10.64, 8.48], [4.96, 1.11, 9.4], [1.99, 8.91, 3.18]], "Si": [[5.0, 0.79, 6.39], [0.48, 8.85, 3.78], [1.12, 3.17, 5.71], [8.01, 6.75, 0.75], [9.68, 4.89, 9.75], [9.91, 1.27, 8.34], [2.13, 1.36, 1.58], [8.85, 9.4, 10.78], [0.3, 0.98, 4.12], [5.17, 7.21, 10.59], [1.45, 7.46, 6.26], [9.31, 6.91, 3.3], [8.19, 1.41, 0.12], [5.2, 5.27, 5.35], [4.12, 5.28, 8.36], [10.16, 5.37, 5.57], [10.52, 2.83, 1.13], [2.58, 5.41, 4.05], [1.18, 9.45, 0.25], [1.04, 9.73, 8.19], [4.1, 2.25, 8.63], [6.97, 7.93, 5.19], [2.4, 6.64, 1.1], [5.5, 10.44, 3.81]]}}, "density": {"method": "The volume that VASP's r²SCAN+rVV10 gave after the learned potential's quench.", "known_error": "It was 4% from the measured density (root mean square) in 45 oxide glasses and dense films.", "g_per_cm3": 3.16}, "thermal_conductivity": {"method": "Calculated by the harmonic theory of Allen and Feldman, in r²SCAN+rVV10 without spin, by our plane-wave PAW DFT code. That relaxed the cell's atoms again at its volume, to 0.003 eV/Å, and found its force constants by perturbation theory, at 500 eV and Γ. They were interpolated to 4×4×4 wavevectors, with the long-ranged forces of the Born charges. A mode's diffusivity sums its couplings to the others by the heat flux, and we gave that sum's delta function a Gaussian's standard deviation of 1.5 meV, which is four spacings of the lower half of the modes. The modes have Bose–Einstein statistics, and the structure is frozen at every temperature. Anharmonicity, the long free paths of sound waves, any electrons' heat and a film's interfaces are left out.", "known_error": "It usually reads low, and it failed its check on films. For about 55 bulk oxide glasses at room temperature, it gave a median 0.8 of the measured value, and 0.65 to 1.1 for eight in ten. About a quarter of those were measured as diffusivities, which we multiplied by our own heat capacities. For 19 oxide and nitride films the median was 0.8 too, but that range was 0.5 to 1.6, and it predicted the changes between one laboratory's films no better than assuming none. In–Zn and In–Ga–Zn oxides read 0.45 to 0.75, and no oxide of Hf or Zr could be checked. Other temperatures are nearly unchecked, and the cold values can be much lower still, as Si₃N₄'s was at 100 K.", "at_300_k_w_per_m_k": 0.787, "along_x_y_and_z_at_300_k_w_per_m_k": [0.798, 0.766, 0.798], "by_temperature_w_per_m_k": {"100 K": 0.397, "150 K": 0.548, "200 K": 0.654, "250 K": 0.73, "300 K": 0.787, "400 K": 0.866, "500 K": 0.915, "600 K": 0.948}}, "dielectric_response": {"method": "Perturbation theory in r²SCAN+rVV10 by our DFT code, on a shifted 2×2×2 mesh, with the ions' part from the harmonic modes at Γ. One soft mode can dominate that part in a cell.", "known_error": "These weren't themselves checked against measurements. In 356 oxide cells both constants were a median 2% above those of a method in VASP, whose static constant erred by about 25% against measured oxides. That one was 1.6 to 1.8 times too high for five of nine films with much La or Zr, and only 0.4 to 0.6 of the four highest measured constants, those of Nb₂O₅, SrTa₂O₆, LaLuO₃ and a bismuth borate.", "electronic_dielectric_constant": 2.61, "static_dielectric_constant": 7.33, "mean_born_charges_e": {"B": 2.34, "La": 3.87, "O": -1.76, "Si": 3.33}}, "run_times": ["r²SCAN+rVV10 relaxation, perturbation theory with a field and Allen–Feldman sums in our DFT code (97 atoms): 260 s on 16 vCPUs (AMD EPYC)."]}